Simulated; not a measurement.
{"formula": "LaGaSe2", "space_group": "Pm", "property": "phonon spectrum", "method": {"name": "harmonic phonons by finite displacements in r²SCAN+rVV10", "program": "The DFT code for the forces and phonopy 4.13 for the dynamical matrices, with our own scripts for the force constants, their interpolation and the sums", "known_error": "In our tests of r²SCAN on insulators without moments, the highest optical frequency at Γ, without any longitudinal shift, was typically 1.3% from the measured one (91 crystals) and the entropy at 298 K 1.2% (62), with nine in ten within about 6 and 4%, but one soft polar mode was 30% too low. Those tests had phonopy's usual interpolation, and not this one, which hasn't been tested against measurement. It's least sure for the softest sound waves, which it can make too stiff or too soft, and so for the displacements, above all in layers, chains or molecules."}, "notes": ["The force constants are from frozen waves at 8 distinct wavevectors, on a superlattice that is at least 8 Å across.", "The LO–TO splitting is from Born charges and ε∞ found by perturbation theory with r²SCAN.", "The optical frequencies at Γ are without the shift of the longitudinal modes.", "On a superlattice under 10 Å across the displacements may be off by 5% or more, since it has few of the long waves on which they rest.", "The sums over the modes are given whether or not the crystal survives to each temperature, and leave out anharmonicity and thermal expansion.", "An instability between the calculated wavevectors could be missed, as could a weak one to a uniform strain.", "The Debye temperature is that of a Debye spectrum with the same mean frequency, and can lie far from the usual one, which rests on the sound waves.", "Wavevectors q are in the reciprocal axes of the conventional cell."], "caution": "The crystal's structure or ground state is in some doubt; see the notes after the results.", "structure": {"cell": {"a": 4.212, "b": 4.24, "c": 5.866, "beta": 110.11}, "sites": [["La", "1a", 0, 0, 0], ["Ga", "1b", 0.3267, 0.5, 0.4151], ["Se", "1a", 0.7149, 0, 0.4231], ["Se", "1b", 0.4369, 0.5, 0.8574]], "relaxed_in": "r²SCAN+rVV10", "starting_structure": "a calculated one from the Alexandria database"}, "values": {"has_imaginary_modes": false, "highest_frequency_cm-1": 242, "optical_frequencies_at_gamma_cm-1": [81, 95, 135, 136, 148, 151, 161, 162, 225], "highest_longitudinal_frequency_at_gamma_cm-1": 239, "frequencies_at_zone_boundary_cm-1": {"q = (0, 0, 1/2)": [57, 59, 71, 81, 110, 127, 137, 145, 154, 160, 163, 242], "q = (1/2, 1/2, 0)": [67, 75, 86, 91, 113, 114, 133, 146, 155, 156, 166, 226], "q = (0, 1/2, 0)": [67, 79, 91, 107, 113, 127, 137, 149, 156, 165, 181, 222], "q = (1/2, 0, 1/2)": [67, 78, 96, 111, 125, 130, 140, 152, 157, 165, 176, 229], "q = (0, 1/2, 1/2)": [73, 74, 96, 100, 115, 129, 133, 137, 159, 171, 187, 234], "q = (1/2, 1/2, 1/2)": [76, 87, 92, 102, 110, 110, 128, 134, 153, 162, 170, 231], "q = (1/2, 0, 0)": [77, 81, 92, 106, 108, 130, 141, 157, 158, 165, 178, 223]}, "dispersion_cm-1": {"(ζ, 0, 0)": {"ζ = 0": [0, 0, 0, 82, 95, 135, 141, 148, 151, 162, 200, 225], "ζ = 1/8*": [28, 30, 43, 87, 96, 135, 138, 148, 154, 160, 198, 225], "ζ = 1/4*": [53, 56, 75, 98, 102, 126, 143, 148, 157, 159, 193, 224], "ζ = 3/8*": [72, 72, 88, 103, 114, 124, 143, 152, 157, 162, 185, 223], "ζ = 1/2": [77, 81, 92, 106, 108, 130, 141, 157, 158, 165, 178, 223]}, "(0, ζ, 0)": {"ζ = 0": [0, 0, 0, 81, 99, 136, 148, 151, 157, 161, 189, 225], "ζ = 1/8*": [26, 29, 42, 82, 102, 134, 146, 151, 156, 162, 188, 225], "ζ = 1/4*": [49, 53, 76, 83, 112, 130, 143, 151, 152, 166, 185, 224], "ζ = 3/8*": [64, 71, 87, 100, 116, 127, 140, 147, 152, 168, 181, 223], "ζ = 1/2": [67, 79, 91, 107, 113, 127, 137, 149, 156, 165, 181, 222]}, "(0, 0, ζ)": {"ζ = 0": [0, 0, 0, 82, 95, 135, 139, 148, 161, 162, 180, 237], "ζ = 1/8*": [19, 20, 37, 81, 93, 135, 136, 149, 161, 161, 177, 238], "ζ = 1/4*": [37, 38, 69, 80, 89, 132, 136, 149, 160, 161, 171, 240], "ζ = 3/8*": [51, 52, 74, 84, 98, 128, 137, 148, 158, 160, 164, 241], "ζ = 1/2": [57, 59, 71, 81, 110, 127, 137, 145, 154, 160, 163, 242]}}, "density_of_states": {"bin_width_cm-1": 20, "percent_of_modes": [0, 1, 3, 13, 14, 12, 15, 19, 13, 3, 0, 8, 0]}, "mean_frequency_cm-1": 130, "mean_frequency_by_element_cm-1": {"La": 116, "Ga": 133, "Se": 136}, "debye_temperature_of_the_mean_frequency_K": 250, "widest_gap_cm-1": 22, "branch_groups": [{"branches": 11, "range_cm-1": [0, 200], "kinetic_energy_percent": {"Se": 51, "La": 27, "Ga": 22}}, {"branches": 1, "range_cm-1": [222, 242], "kinetic_energy_percent": {"Ga": 58, "Se": 38}}], "zero_point_energy_meV_per_atom": 24.2, "vibrational_free_energy_meV_per_atom": {"50 K": 24, "100 K": 19, "200 K": -5, "298 K": -40, "600 K": -190, "1000 K": -450}, "vibrational_entropy_J_per_K_mol_atoms": {"50 K": 4.6, "100 K": 14.6, "200 K": 29.3, "298 K": 38.7, "600 K": 55.8, "1000 K": 68.5}, "isochoric_heat_capacity_J_per_K_mol_atoms": {"50 K": 9.8, "100 K": 18.6, "200 K": 23.0, "298 K": 24.0, "600 K": 24.7, "1000 K": 24.9}, "isochoric_specific_heat_at_298_K_J_per_g_K": 0.262, "mean_on_site_force_constant_N_per_m": {"La": 123, "Ga": 87, "Se": 93}, "rms_displacement_along_one_axis_at_298_K_Å": {"La": 0.078, "Ga": 0.106, "Se": 0.086}, "rms_displacement_along_one_axis_at_0_K_Å": {"La": 0.035, "Ga": 0.048, "Se": 0.042}, "rms_displacement_by_axis_at_298_K_Å": {"La": {"a": 0.074, "b": 0.076, "c": 0.082}, "Ga": {"a": 0.128, "b": 0.102, "c": 0.094}, "Se": {"a": 0.088, "b": 0.088, "c": 0.081}}}, "ground_state": {"method": "r²SCAN+rVV10", "program": "dft", "energy_above_hull_meV_per_atom": 28, "magnetic_order": "none"}, "notes_on_the_results": {"notes": ["For the interpolation, each force constant, apart from the dipoles' part, which is summed by Ewald's method, is shared among its pair's periodic images, with weights that fall as the seventh power of their distance, and the shares are then adjusted to meet Born and Huang's conditions of rotational invariance and zero stress. That leaves the modes at the superlattice's own wavevectors as they were calculated.", "The zone's boundary is listed only where a wave doubles the cell. The softest mode there has 52% of its kinetic energy on La, 26% on Se and 22% on Ga, and moves the atoms mostly along b.", "The dispersion's lines are in the reciprocal axes of the conventional cell, and run from Γ up to the wave that doubles the primitive cell. A point with * is interpolated, which is least sure for the lowest branches, and can make a real mode imaginary, or an imaginary one real. At ζ = 0 the longitudinal modes have their shift for that direction. On a superlattice under 10 Å across, a low mode with * can be off by half or more, as one was in our test of HfVGe.", "The remaining notes are on the crystal's structure and ground state.", "At its size, the gap in r²SCAN+rVV10 is typically 20 to 40% too narrow, by our tests, and can be under half the real one."]}, "run_times": {"this_property": ["r²SCAN+rVV10 single point (4 atoms, 576 k-points): 52 s on 4 vCPUs (Intel Xeon).", "r²SCAN+rVV10 single point, 64 runs: from 10 s (4 atoms, 576 k-points) to 41 s (8 atoms, 288 k-points) on 16 vCPUs (Intel Xeon), summing to 24 min.", "r²SCAN DFPT permittivity and Born charges with their ground state (4 atoms, 216 k-points, further k-points of its own for the field's response): 49 s on 4 vCPUs (AMD EPYC 9R45).", "phonopy, phonon spectrum and thermal properties from given force constants (4 atoms): 1 s on 4 vCPUs (AMD EPYC).", "phonopy, phonon spectrum and thermal properties from given force constants (4 atoms): 4 s on 1 vCPU (Intel Xeon).", "phonopy, phonon density of states from given force constants (4 atoms): 2 s on 1 vCPU (Intel Xeon).", "phonopy, phonon dispersion from given force constants (4 atoms): 1 s on 1 vCPU (Intel Xeon).", "Together these used 6.5 vCPU-hours."]}}